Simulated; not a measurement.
{"film": "amorphous Ga–Zn oxide (Ga:Zn = 2:1)", "defect": "one added H", "method": "Plane-wave PAW DFT in VASP 6.6.1, with the potentials In_d, Ga_d_GW, Zn, O and H, at 450 eV, in a periodic amorphous cell of about 72 metal atoms, made self-consistent at the one k-point (¼, ¼, ¼). Each run begins with a rough one in PBEsol, which in a charged cell gives a BRMIX warning, as it starts from neutral atoms. Every run is a single point at a structure that r²SCAN relaxed in our DFT code, in a cell that a learned potential had quenched. A defect's structure is a minimum from a search about one site. It needn't be the lowest there, nor its charge the stable one. The cell has one defect for about 100 O, and a uniform background cancels any charge. Its O are matched to the perfect film's by the least movement, which also names any vacant site, and a distance from the defect is from the nearest of that site and its H. r²SCAN and LAK are meta-GGAs, and HSE06 is a screened hybrid. A shift is a core electron's binding energy, as XPS sees it, less its element's mean in the perfect cell. An initial-state shift has no hole, and is that of the depth of r²SCAN's 1s level, for the metals too. A shift with the hole comes from the cost in total energy of taking an electron from one atom's O 1s, In 3d, Ga 2p or Zn 2p shell and out of the cell, while the valence electrons relax, without spin, and the atoms and the other core electrons are held. That cost less the 1s level's depth is set against its mean over eight O, or two atoms of that metal, drawn at random from the perfect cell, and the difference is added to the initial-state shift. A defect's cell is aligned with the perfect one on the levels of the half of the atoms that lie furthest from the defect. The atoms described are any hydroxyl's O, the nearest metal to any H on metal and, where electrons are trapped, the nearby metal or pair of metals whose spheres gain most s electrons in r²SCAN. Beside an H, those must also match the metals that hold the electrons in our DFT code. If that leaves no O or no metal, the most changed one is added, which is that within 4 Å whose 1s level the defect moves most, up or down. In, Ga and Zn count as bonded to O within 2.65, 2.35 and 2.5 Å, and to H within 2.45, 2.2 and 2.25, and H to O within 1.3.", "film's_making": "The film is modelled by 8 cubic, periodic and stoichiometric cells of 168 atoms, with no surface and no hydrogen of their own. A learned potential cooled each from a melt, at 10 K/ps from 1,900 to 700 K, at no pressure. r²SCAN relaxed the cells to zero pressure, though a cube keeps a shear stress of about 1 GPa, and aged them: it put a vacancy (neutral, and +2) or a proton at each O, or a hydride beside each metal atom, relaxed, undid that and relaxed again, and kept any form that was over 0.04 eV lower with no O–O or metal–metal bond. A wider search can still find lower ones. A sputtered or ALD film isn't made so, and its structure may differ.", "known_errors": "An initial-state shift can have the wrong sign beside a defect: in our first 450 or so defects, r²SCAN's hole added 0.4 to 1.0 eV at a hydroxyl, and took 0.3 to 1.0 eV from a metal with trapped electrons, 0.2 ± 0.1 from a hydride's metal and 0.1 ± 0.2 from an O beside a vacancy. Beside a charged defect that was alone, with no free carriers, the shifts would be roughly 0.2 eV higher for each positive charge and lower for each negative one, which can be 100% of them, and that isn't added. The few drawn atoms leave the zero of the shifts with a hole unsure by about 0.04 eV, or 8% of a shift of 0.5 eV. In five defects' cells, a cutoff of 600 eV or four k-points moved r²SCAN's shifts by at most 0.01 eV, or 2% of their mean size. Between gases, such shifts were within about 5% of those of PySCF with all electrons, though each metal had only two or three gases. No larger cell was tried, and no second code has repeated a film.", "lab_check": "Against hydroxyls' measured O 1s shifts in eight crystalline hydroxides and oxyhydroxides, r²SCAN's were 14% (0.16 eV) off on average, mostly too small, which passes our bar of 25%. LAK's and HSE06's were 12% off. In amorphous InGaZnO₄, ZnGa₂O₄ and ZnAl₂O₄, seven separations of O 1s from a metal's line, less the same in that metal's own oxide, were 92% (0.23 eV) off in r²SCAN, which misses that bar, though the sources themselves scatter by 0.1 to 0.3 eV. The shifts of metal–metal bonds in GaSe and InSe had the right sign and were 33% too small, but are too few for a test. No shift at a vacancy or a hydride was checked.", "series": "XPS shifts: added H atoms in amorphous Ga–Zn oxide (Ga:Zn = 2:1)", "cell": {"name": "cell 2, site 156", "atoms_with_no_defect": "Ga48 Zn24 O96", "side_Å": 12.77, "film's_density_g/cm³": 5.08}, "charge": "−1", "hydrogen_is": "H on metal", "atoms_within_4_Å_of_the_defect_or_described_below,_by_their_numbers_in_this_cell,_xyz_in_Å": "H 168: 0.00 0.00 0.00; Ga 12: 1.31 0.83 0.29; Ga 44: -1.81 0.44 -0.02; O 79: -1.12 2.13 -0.27; O 146: -1.81 -0.63 1.51; O 125: 2.38 -0.64 -0.18; O 139: -0.02 -2.58 0.15; Ga 5: 1.35 -2.01 -0.93; Zn 60: -0.24 -1.82 1.94; O 96: -2.28 -0.90 -1.30; O 165: 1.24 -0.69 2.48; O 156: 0.44 -1.46 -2.46; O 99: 1.88 1.81 -1.28; O 116: 1.54 2.28 1.37; Zn 56: 0.53 1.65 -2.69; Ga 37: -1.41 -1.94 -2.66; O 131: -1.36 1.51 -3.00; O 134: -3.52 1.31 -0.72; Ga 31: -2.30 2.54 -1.74; Ga 9: -3.18 -1.87 1.51", "about_this_form": ["This form came from a search for H on metal, which usually isn't the lowest at this charge: in r²SCAN a hydroxyl beside a metal–metal bond is often lower."], "atoms": [{"line": "O 1s of atom 99", "is": "the most changed O within 4 Å", "neighbours_(and_how_many_O_each_metal_has)": "Ga at 1.90 Å (4 O), Ga at 1.94 Å (3 O), Zn at 1.97 Å (4 O), Zn at 2.12 Å (4 O)", "from_the_defect_Å": 2.9, "in_the_perfect_film": "Ga at 1.86 Å (4 O), Ga at 1.93 Å (4 O), Zn at 2.05 Å (5 O), Zn at 2.06 Å (4 O)", "moved_from_there_Å": 0.25, "initial-state_shift_in_r²SCAN_eV": 0.4, "of_which_the_change_from_the_perfect_film_eV": 0.54, "shift_with_the_hole_eV": {"r²SCAN": 0.34, "LAK": 0.33, "HSE06": 0.34}}, {"line": "Ga 2p of atom 12", "is": "the nearest metal to an H on metal", "neighbours": "O at 1.82, 1.88 and 1.94 Å; H at 1.58 Å; nearest metal Zn at 2.88 Å", "from_the_defect_Å": 1.58, "in_the_perfect_film": "O at 1.82, 1.82, 1.85 and 1.93 Å; nearest metal Zn at 2.81 Å", "moved_from_there_Å": 0.17, "initial-state_shift_in_r²SCAN_eV": 0.41, "of_which_the_change_from_the_perfect_film_eV": 0.34, "shift_with_the_hole_eV": {"r²SCAN": 0.2, "LAK": 0.22, "HSE06": 0.19}}], "other_atoms_within_4_Å": {"columns": "the atom (and its neighbours), its distance from the defect in Å, its initial-state shift in r²SCAN, and the change in that from the perfect film, in eV", "rows": ["Ga 44 (4 O and 1 H, was 4 O) 1.86 0.46 0.43", "O 79 (Ga2Zn) 2.42 -0.37 -0.29", "O 146 (Ga2Zn) 2.44 0.29 0.04", "O 125 (Ga3) 2.47 0.20 -0.23", "O 139 (Ga2Zn) 2.59 0.10 0.02", "Ga 5 (4 O) 2.59 -0.18 0.02", "Zn 60 (4 O) 2.67 0.40 0.07", "O 96 (Ga3) 2.78 0.04 -0.23", "O 165 (Ga2Zn) 2.86 0.31 0.04", "O 156 (Ga3) 2.90 -0.05 0.02", "O 116 (Ga2Zn) 3.07 0.08 0.11", "Zn 56 (4 O, was 5 O) 3.20 0.17 0.34", "Ga 37 (5 O) 3.58 0.26 -0.04", "O 131 (Ga2Zn) 3.62 0.05 0.00", "O 134 (Ga4, was Ga2) 3.82 -0.12 -0.28", "Ga 31 (5 O, was 4 O) 3.84 -0.04 -0.34", "Ga 9 (4 O) 3.99 0.64 -0.04"]}, "initial-state_shifts_in_r²SCAN_of_the_cell's_96_O": {"mean_change_from_the_perfect_film_of_the_11_within_4_Å_eV": -0.02, "greatest_eV": {"here": 0.96, "at_the_same_sites_in_the_perfect_film": 0.93}, "number_over_+0.8_eV": {"here": 1, "at_the_same_sites_in_the_perfect_film": 3}}, "rough_addition_to_the_shifts_beside_the_defect_if_it_were_alone,_with_no_background_or_free_carriers,_as_a_point_charge_in_the_film's_calculated_static_permittivity_eV": -0.25, "mean_seconds_for_one_hole_on_16_vCPUs,_with_the_last_two_starting_from_r²SCAN's_orbitals": {"the start in PBEsol": 326, "r²SCAN": 378, "LAK": 435, "HSE06": 3073}, "run_times": ["r²SCAN ground state, with core levels and field gradients, in VASP, 2 runs (168 to 169 atoms): 451 to 556 s each on 16 vCPUs (Intel Xeon).", "single points with a core hole in r²SCAN, then LAK, then HSE06, in VASP, 2 runs (169 atoms): 3,901 to 4,525 s each on 16 vCPUs (AMD EPYC).", "LAK ground state, with core levels and field gradients, in VASP (169 atoms): 543 s on 16 vCPUs (Intel Xeon).", "HSE06 ground state, with core levels and field gradients, in VASP (169 atoms): 2,824 s on 16 vCPUs (Intel Xeon)."]}